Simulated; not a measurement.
{"formula": "CsK2BiCl6", "space_group": "C2/c", "property": "refractive index and optical absorption", "method": {"name": "r²SCAN with spin–orbit coupling, by independent particles, with the shift that would give HSE06's gap without the coupling, and without excitons, local fields or phonons", "program": "dft", "known_error": "In our tests it missed 15 measured gaps of compounds of Tl, Pb or Bi by 0.4 eV on average, mostly too low, and eight refractive indices were 4% too high."}, "notes": ["Each transition is smeared by 0.1 eV, which limits how well an onset is placed.", "The remaining notes are on the crystal's structure and ground state.", "Without spin–orbit coupling, the gap in r²SCAN+rVV10 of a compound of Pb, Bi or Po can be far wider than the real one, as it is in PbTe and Bi₂Te₃.", "With spin–orbit coupling a gap in r²SCAN+rVV10 is usually too narrow, so it needn't be nearer the real one than the gap without."], "caution": "The crystal's structure or ground state is in some doubt; see the notes after the results.", "structure": {"cell": {"a": 25.567, "b": 7.695, "c": 12.699, "beta": 99.02}, "sites": [["Cs", "8f", 0.0513, 0.2298, 0.9293], ["K", "8f", 0.1584, 0.1863, 0.6418], ["K", "8f", 0.1609, 0.3203, 0.2988], ["Bi", "4c", 0.25, 0.25, 0], ["Bi", "4e", 0, 0.2829, 0.25], ["Cl", "8f", 0.0596, 0.2631, 0.443], ["Cl", "8f", 0.066, 0.0414, 0.186], ["Cl", "8f", 0.065, 0.4619, 0.6971], ["Cl", "8f", 0.1738, 0.0173, 0.9264], ["Cl", "8f", 0.1707, 0.4687, 0.0261], ["Cl", "8f", 0.2496, 0.3885, 0.8004]], "relaxed_in": "r²SCAN+rVV10", "starting_structure": "a measured one from the Crystallography Open Database"}, "values": {"refractive_index_at_long_wavelengths": 1.82, "electronic_permittivity": 3.33, "refractive_index_at_589_nm": 1.89, "refractive_index_at_589_nm_by_polarisation": {"at 12° from c": 1.88, "along b": 1.88, "at 21° from a": 1.9}, "birefringence_at_long_wavelengths": 0.023, "birefringence_at_589_nm": 0.027, "abbe_number": 17, "onset_of_direct_absorption_at_1_per_μm_eV": 3.72, "onset_above_band_gap_eV": 0.02, "onset_of_direct_absorption_at_10_per_μm_eV": 3.83, "direct_absorption_at_589_nm_per_μm": 0, "efficiency_of_an_ideal_solar_cell_0.5_μm_thick_by_direct_absorption_percent": 0.5}, "ground_state": {"method": "r²SCAN+rVV10", "program": "dft", "energy_above_hull_meV_per_atom": 0, "magnetic_order": "none"}, "notes_on_the_results": {"notes": ["Every transition is moved up by 0.51 eV, which without the coupling would make the least direct gap 4.81 eV, as in HSE06. The coupling narrows r²SCAN's least direct gap by 1.09 eV, to 3.20 eV, which the shift makes 3.72 eV. It narrows r²SCAN's band gap by 1.11 eV, and the same change turns the 4.80 eV in HSE06 into 3.70 eV.", "The polarisations' onsets lie close together: their spread, from where one reaches 1 per μm to where all do, is 0.02 eV.", "Up to 11 eV, the mean ε₂, smoothed by 0.1 eV, has peaks of 3.4 at 4.0 eV, 3.8 at 5.8 eV and 3.1 at 7.2 eV.", "Without the coupling, by the same functional and shift, absorption would reach 1 per μm at 4.81 eV, which is 0.01 eV above its band gap of 4.80 eV; the index at 589 nm would be 1.84; the Abbe number would be 24.6; a film's efficiency would be 0.0%.", "The remaining notes are on the crystal's structure and ground state.", "The ground state's band edges weren't searched for again with spin–orbit coupling, so its gap with that may be too wide."]}, "run_times": {"this_property": ["r²SCAN single point (40 atoms, 9 k-points): 24 s on 4 vCPUs (AMD EPYC).", "r²SCAN single point (40 atoms, 36 k-points): 15 s on 16 vCPUs (AMD EPYC).", "r²SCAN single point with band energies, 3 runs (40 atoms, 9 k-points): from 18 s (bands at 13 k-points) to 20 s (bands at 19 k-points) on 16 vCPUs (AMD EPYC), summing to 57 s.", "HSE06 single point with band energies (40 atoms, 6 k-points, bands at 5 k-points): 47 s on 32 vCPUs (AMD EPYC).", "r²SCAN+SOC single point with band energies (40 atoms, 9 k-points, with a search for the band edges over many further k-points): 46 s on 16 vCPUs (AMD EPYC).", "r²SCAN+SOC single point with independent-particle optics (40 atoms, 12 k-points, 96-point k-mesh for the optics, 764 bands): 14 min on 16 vCPUs (AMD EPYC).", "r²SCAN single point with independent-particle optics, 2 runs (40 atoms, 382 bands): 65 s (16 k-points, k·p interpolation between the k-points) and 2.2 min (12 k-points, 96-point k-mesh for the optics) on 16 vCPUs (AMD EPYC).", "Together these used 5.7 vCPU-hours."]}}